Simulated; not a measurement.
{"formula": "LaAu11Ga", "space_group": "C2/m", "property": "orbital make-up of the electronic states", "method": {"name": "r²SCAN, with Löwdin's projections of the states", "program": "our DFT code", "known_error": "In our tests on 61 crystals, our DFT code and VASP agreed within 0.05 eV on a centre and 1 point on a share nine times in ten, but another choice of orbitals often changes a share by 10 to 60% of itself, and typically moves a centre by 0.1 eV, or by 0.3 for an early metal's d and 0.7 for a metal's p."}, "notes": ["Our DFT code projects the states on free atoms' orbitals, made orthogonal by Löwdin's method, and our own script averages over energy, so counts and shares are approximate.", "A shell's centre is the mean energy of the middle 80% of its filled states, over all its element's atoms, and its marks are the means around their 10% and 90% points. Its count includes its share of the bonds, so a formally empty shell has one too.", "Energies are from the Fermi level, and states are counted down to −12 eV, or −17 for La 5d, Ga 4s and Ga 4p. A shell may have gaps between its marks, so its centre is a mean and needn't be a level. Weight in a distant band can pull a mark far out, and the centre too.", "Densities of states are of both spins, and are converged to about 5%, except beside narrow peaks and in dips. Those at the Fermi level are averaged over about 0.1 eV, so beside a steep edge they take in its tail.", "The d shell of La is wide enough to take in part of the neighbours' states, so its weight in the filled states and at the Fermi level can be too high.", "The f shell of La is empty in the free atom, so its count is mixed in from other states, and its weight in the filled states and at the Fermi level depends much on the projection.", "These states are calculated without spin–orbit coupling, which would split Au 5d."], "caution": "Some of these results are doubtful; see the notes after them.", "values": {"filled_shells": {"La 5d": {"electrons_per_atom": 2.0, "centre_eV": -3.45, "lower_mark_eV": -6.8, "upper_mark_eV": -0.4}, "La 4f": {"electrons_per_atom": 0.2, "centre_eV": -2.51, "lower_mark_eV": -5.7, "upper_mark_eV": -0.2}, "Au 5d": {"electrons_per_atom": 9.7, "centre_eV": -4.56, "lower_mark_eV": -6.4, "upper_mark_eV": -2.7}, "Ga 4s": {"electrons_per_atom": 1.3, "centre_eV": -7.3, "lower_mark_eV": -9.7, "upper_mark_eV": -1.4}, "Ga 4p": {"electrons_per_atom": 2.5, "centre_eV": -4.26, "lower_mark_eV": -7.5, "upper_mark_eV": -0.6}}, "states_at_the_fermi_level_per_eV_per_atom": 0.29, "mean_states_per_eV_per_atom_in_ranges_from_the_fermi_level": {"−1.5 to 0 eV": 0.29, "−0.3 to 0 eV": 0.29, "0 to 0.3 eV": 0.33, "0 to 1.5 eV": 0.52}, "shares_at_the_fermi_level_percent": {"Au 5d": 23, "La 5d": 17, "Ga 4p": 10, "Ga 4s": 2, "La 4f": 2, "the rest": 45}, "states_at_the_fermi_level_per_eV_per_atom_of_its_element": {"La 5d": 0.66, "La 4f": 0.087, "Au 5d": 0.079, "Ga 4s": 0.088, "Ga 4p": 0.38}}, "structure": {"cell": {"a": 5.498, "b": 13.278, "c": 7.112, "beta": 106.89}, "sites": [["La", "2a", 0, 0, 0], ["Au", "2c", 0, 0, 0.5], ["Au", "4e", 0.25, 0.25, 0], ["Au", "8j", 0.0708, 0.3947, 0.2197], ["Au", "8j", 0.1359, 0.1776, 0.348], ["Ga", "2d", 0, 0.5, 0.5]], "relaxed_in": "r²SCAN", "starting_structure": "a calculated one from the Alexandria database"}, "ground_state": {"method": "r²SCAN", "program": "our DFT code", "energy_above_hull_meV_per_atom": 20, "magnetic_order": "none"}, "notes_on_the_results": {"notes": ["Within 1.5 eV of the Fermi level the density of states, per eV and atom and averaged over about 0.1 eV, is highest (2.71) at the upper end of that range. Within 1.5 eV of the Fermi level it is lowest (0.26) at −1.40 eV.", "The rest of the states lies in shells that aren't named, such as most elements' outer s, or in no orbital, as between the atoms. At the Fermi level it is so large that the named shells are a poor description. Most metals' empty p shells aren't projected on, so their neighbours' counts and shares take in part of that weight."]}, "run_times": {"this_property": ["Our DFT code, r²SCAN single point with density of states (13 atoms, 245 k-points, 1,960-point k-mesh for the density of states): 76 s on 16 vCPUs (AMD EPYC)."]}}